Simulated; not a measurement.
{"formula": "Pd7InGe2", "space_group": "I4/mmm", "property": "optical response and colour of a metal", "method": {"name": "r²SCAN", "program": "dft", "known_error": "In our tests on 21 metals, its reflectance near 633 nm missed the measured one by 4 percentage points in the median, but by 19 to 28 in copper, TiN and AuAl₂, and in an earlier test by 38 in VN."}, "notes": ["The spectrum is that of independent particles, without local fields or spin–orbit coupling. The free electrons' damping isn't calculated, but taken as 0.1 eV. The transitions between bands are smeared by 0.1 eV, and their lifetimes, which would smooth peaks and dips, are left out.", "A reflectance is a flat surface's at normal incidence, and the colour is that of its mirror reflection in daylight. They and ε are means over polarisations. The film is free-standing and has that mean ε, and the sunlight is AM1.5G. The sphere is far smaller than the wavelength, and a value for a range is a mean over photon energy.", "The lowest plasmon is taken as the first energy at which ε₁ rises through zero with an ε₂ under 2, or under 5 if that zero is sharp."], "structure": {"cell": {"a": 4.037, "c": 19.862}, "sites": [["Pd", "2a", 0, 0, 0], ["Pd", "4d", 0, 0.5, 0.25], ["Pd", "8g", 0, 0.5, 0.1012], ["In", "2b", 0, 0, 0.5], ["Ge", "4e", 0, 0, 0.1733]], "relaxed_in": "r²SCAN", "starting_structure": "a calculated one from the Alexandria database"}, "values": {"unscreened_plasma_energy_of_free_electrons_eV": 4.78, "least_unscreened_plasma_energy_over_polarisations_eV": 4.54, "polarisation_of_plasmon_and_onset": "along c", "lowest_plasmon_eV": null, "interband_onset_eV": null, "reflectance_percent": {"450 nm": 54, "550 nm": 59, "633 nm": 62, "650 nm": 63}, "permittivity_at_633_nm": {"ε1": -8.1, "ε2": 19}, "interband_ε2": {"0.5 eV": 96, "0.75 eV": 38, "1 eV": 28, "1.25 eV": 28, "1.5 eV": 30, "2 eV": 18, "3 eV": 10, "5 eV": 5.6}, "plasmonic_quality_−ε1/ε2_at_633_nm": 0.43, "colour_CIELAB": {"L*": 81, "a*": 1, "b*": 6, "C*": 6}, "sunlight_absorbed_by_an_opaque_piece_percent": 36, "daylight_through_a_10_nm_film_percent": 27, "width_of_hyperbolic_range_eV": 0.0, "absorption_of_a_small_sphere_in_water_um2_per_um3": {"400 to 700 nm": 20, "700 to 1350 nm": 4.9}, "mean_interband_ε2_from_800_to_2500_nm": 37}, "ground_state": {"method": "r²SCAN", "program": "dft", "energy_above_hull_meV_per_atom": 15, "magnetic_order": "none"}, "notes_on_the_results": {"notes": ["The free electrons' plasma energy is 4.78 eV (4.5 across c and 5.2 along c). The plasmon is given for light polarised along c, where the crystal conducts best. That polarisation's ε₁ first rises through zero at 4.42 eV, but with an ε₂ of 6.2 that is too damped to count as a plasmon. That polarisation has no plasmon up to 24 eV.", "For light polarised along c, the ε₂ of the transitions between bands is already over 1 at 0.3 eV, the lowest energy that is looked at, so no onset is given.", "The absorption of a small sphere of it in water has no strong, clear peak between 0.5 and 5 eV, but rises to 78 μm² per μm³ by 5 eV. The sphere's plasmon needs ε₁ near −3.5 and a small ε₂.", "From 6.53 eV to 7.10 eV, ε₁ is negative for one polarisation and positive for another, and that is the widest of several such stretches. But to count as hyperbolic it has to be larger in size than ε₂ in both, and no such range is 0.05 eV wide. Within that stretch it comes nearest at 6.92 eV, where ε is 0.58 + 3.6i across c and −0.30 + 4.0i along c."]}, "run_times": {"this_property": ["r²SCAN single point with independent-particle optics (10 atoms, 512 k-points, 169 bands, k·p interpolation between the k-points): 2.7 min on 4 vCPUs (AMD EPYC)."]}}